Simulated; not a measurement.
{"formula": "Sr2AlNbO6", "space_group": "Fm-3m", "property": "lattice thermal conductivity", "of": {"temperature_K": 600}, "method": {"name": "the phonons' Boltzmann equation with three-phonon, four-phonon and isotope scattering, and wave-like tunnelling between branches, on forces from r²SCAN", "program": "The DFT code, phono3py 4.13 and FourPhonon 1.3, with our own scripts for the force constants", "known_error": "In our test of r²SCAN near 300 K on 7 crystals with such strongly damped phonons, it was typically a factor of 1.4 from the measured value, and mostly too low. Our tests had no runs at half the displacements."}, "notes": ["The crystal is taken as perfectly ordered, and any mixing of its elements on one kind of site, as in a solid solution, would usually lower the conductivity, and greatly if their masses differ widely.", "The conductivity is a mean over directions, for the perfect lattice as it is at 0 K, whether or not that survives to this temperature.", "The force constants were fitted to the forces in 52 randomly displaced supercells, with Born charges found by perturbation theory with r²SCAN.", "The strongest bonds set the cubic forces' share, which says little of a loosely held atom.", "The carriers' medians are weighted by the heat that each mode carries, and that of the free path needn't be the product of the other two. These medians follow whichever modes still carry the heat, so more scattering can raise them.", "Branches are counted from the lowest at each wavevector.", "The phonons' mesh has 729 wavevectors, and a listed mode's share of the heat is that of all its equivalent wavevectors together. The modes nearest Γ also stand for the longer waves that the mesh misses, so their shares, and those of the lowest frequencies, depend on the mesh. The four-phonon rates are sampled at random, so the lifetime and share of a mode that is scattered mostly that way can be far off.", "Tunnelling between branches is in the conductivity, and is left out of the shares of the heat and of the medians.", "The grains' walls are taken to scatter every phonon.", "Wavevectors q are in the reciprocal axes of the conventional cell.", "The remaining notes are on the crystal's structure and ground state.", "In a wide-gap oxide of Ti, V, Nb, Ta, Mo or W, the gap in r²SCAN is typically 0 to 15% below the measured edge of absorption, by our tests."], "caution": "Some of these results are doubtful; see the notes after them.", "structure": {"cell": {"a": 7.788}, "sites": [["Sr", "8c", 0.25, 0.25, 0.25], ["Al", "4a", 0, 0, 0], ["Nb", "4b", 0.5, 0.5, 0.5], ["O", "24e", 0.2455, 0, 0]], "relaxed_in": "r²SCAN", "starting_structure": "a calculated one from the Materials Cloud three-dimensional crystals database, as copied in the data set Massive Atomic Diversity"}, "values": {"conductivity_W_per_m_K": 4.2, "isotopically_pure_conductivity_W_per_m_K": 4.2, "conductivity_in_100_nm_grains_W_per_m_K": 4.0, "frequency_below_which_heat_is_carried_in_100_nm_grains_cm-1": {"50%": 171, "90%": 405}, "percent_of_heat_by_the_lowest_three_branches_in_100_nm_grains": 26, "lattice_thermal_diffusivity_mm2_per_s": 1.3, "isochoric_heat_capacity_MJ_per_m3_K": 3.25, "heat_carriers": {"median_free_path_nm": 2.0, "median_speed_km_per_s": 3.6, "median_lifetime_ps": 0.52, "percent_of_heat_capacity_that_carries_half_the_heat": 7.2}, "frequency_below_which_heat_is_carried_cm-1": {"50%": 163, "90%": 401}, "percent_of_heat_by_frequency_cm-1": {"0 to 50": 10, "50 to 100": 22, "100 to 150": 15, "150 to 200": 14, "200 to 250": 9, "250 to 300": 5, "300 to 350": 4, "350 to 400": 11, "400 to 450": 4, "450 to 500": 2, "over 500": 4}, "percent_of_heat_by_branch": {"1": 12, "2": 11, "3": 6, "4": 6, "5": 3, "6": 7, "7 to 30": 55}, "modes_that_carry_the_most_heat": [{"branch": 3, "at": "q = (1/9, 1/9, 1/9)", "equivalent_wavevectors": 8, "frequency_cm-1": 65, "speed_km_per_s": 7.5, "lifetime_ps": 2.5, "percent_of_heat": 3.1}, {"branch": 1, "at": "q = (1/9, 1/9, 1/9)", "equivalent_wavevectors": 8, "frequency_cm-1": 36, "speed_km_per_s": 4.0, "lifetime_ps": 7.7, "percent_of_heat": 2.7}, {"branch": 2, "at": "q = (1/9, 1/9, 1/9)", "equivalent_wavevectors": 8, "frequency_cm-1": 36, "speed_km_per_s": 4.0, "lifetime_ps": 7.7, "percent_of_heat": 2.7}, {"branch": 4, "at": "q = (1/3, 1/9, 1/9)", "equivalent_wavevectors": 24, "frequency_cm-1": 111, "speed_km_per_s": 5.4, "lifetime_ps": 1.8, "percent_of_heat": 2.4}, {"branch": 1, "at": "q = (2/9, 0, 0)", "equivalent_wavevectors": 6, "frequency_cm-1": 44, "speed_km_per_s": 4.2, "lifetime_ps": 8.2, "percent_of_heat": 2.2}, {"branch": 2, "at": "q = (2/9, 0, 0)", "equivalent_wavevectors": 6, "frequency_cm-1": 44, "speed_km_per_s": 4.2, "lifetime_ps": 8.2, "percent_of_heat": 2.2}, {"branch": 1, "at": "q = (1/3, 1/9, 1/9)", "equivalent_wavevectors": 24, "frequency_cm-1": 66, "speed_km_per_s": 3.4, "lifetime_ps": 3.8, "percent_of_heat": 2.1}, {"branch": 4, "at": "q = (2/9, 0, 0)", "equivalent_wavevectors": 6, "frequency_cm-1": 70, "speed_km_per_s": 6.9, "lifetime_ps": 2.7, "percent_of_heat": 1.9}], "heat_capacity_weighted_anharmonic_linewidth_percent_of_frequency": 5.3, "cubic_forces_at_classical_thermal_displacements_percent_of_harmonic": 17, "four_phonon_percent_of_heat_carrying_phonons_scattering": 26, "tunnelling_percent_of_conductivity": 23}, "ground_state": {"method": "r²SCAN", "program": "dft", "energy_above_hull_meV_per_atom": 0, "magnetic_order": "none"}, "notes_on_the_results": {"notes": ["Each supercell was also run at half its displacements. The harmonic constants were fitted to the combination of both sets of forces in which the quartic ones cancel.", "The conductivity would be 36% higher without four-phonon scattering, and 2% lower in the relaxation-time approximation.", "Our own correction for the longest sound waves, which phono3py's mesh samples poorly, gives 6% of the conductivity.", "Tunnelling isn't calculated again for the mean values without four-phonon scattering, with one isotope of each element and in grains, but is held at 0.97 W/(m K).", "By the fitted force constants, the lowest optical mode at Γ is 43 cm⁻¹, with 100% of its kinetic energy on O; and the lowest mode of the waves that double the cell, at X, is 94 cm⁻¹, moving the atoms mostly across the wavevector, with 100% of its kinetic energy on O.", "At 600 K its phonons are strongly damped. Heat then also shifts their frequencies, which is left out, and can change the value by a third or more.", "A separate calculation of its harmonic spectrum, by frozen waves, found no imaginary mode at its own wavevectors."]}, "run_times": {"this_property": ["Drawing of randomly displaced supercells: 1 s on 4 vCPUs (AMD EPYC).", "r²SCAN single point, 106 runs: from 9 s (30 atoms, 12 k-points) to 2.9 min (50 atoms, 2×2×2 k-mesh) on 4 vCPUs, summing to 64 min.", "r²SCAN single point, 2 runs (50 atoms, 12 k-points): 12 to 14 s each on 16 vCPUs (AMD EPYC).", "r²SCAN DFPT permittivity and Born charges with their ground state (10 atoms, 4×4×4 k-mesh, further k-points of its own for the field's response): 11 s on 4 vCPUs (AMD EPYC).", "phono3py and FourPhonon, phonon Boltzmann transport with three-phonon scattering and randomly sampled four-phonon processes, after a fit of force constants to given forces (10 atoms, 729 three-phonon q-points): 89 s on 16 vCPUs (AMD EPYC).", "Together these used 4.8 vCPU-hours."]}}